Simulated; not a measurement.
{"formula": "TaNb14Ga", "space_group": "P4/mmm", "property": "plasma frequency and Fermi velocity", "method": {"name": "r²SCAN", "program": "The DFT code and BoltzTraP2 26.3.1", "known_error": "In our tests on 28 metals, its plasma frequencies missed the measured ones by 13% in the median and were mostly too high, most of all in the magnets Fe and FeSn, at 1.7 and 2.6 times the measured."}, "notes": ["BoltzTraP2 interpolated the bands from 196 irreducible k-points. The sums over the Fermi surface are at 300 K, without spin–orbit coupling. The plasma frequency is Drude's, unscreened. All electrons are taken to have one mean free path λ, which isn't calculated. Correlations that make electrons heavier are left out."], "structure": {"cell": {"a": 6.589, "c": 6.59}, "sites": [["Ta", "1a", 0, 0, 0], ["Nb", "1b", 0, 0, 0.5], ["Nb", "1d", 0.5, 0.5, 0.5], ["Nb", "2e", 0, 0.5, 0.5], ["Nb", "2f", 0, 0.5, 0], ["Nb", "8r", 0.2482, 0.2482, 0.2525], ["Ga", "1c", 0.5, 0.5, 0]], "relaxed_in": "r²SCAN", "starting_structure": "a calculated one from the Alexandria database"}, "values": {"plasma_frequency_eV": 5.38, "rms_fermi_velocity_1e5_m_per_s": 3.95, "resistivity_times_mean_free_path_1e-16_ohm_m2": 7.19, "lowest_plasma_frequency_eV": 5.35, "highest_plasma_frequency_eV": 5.43, "resistivity_times_mean_free_path_along_best_axis_1e-16_ohm_m2": 6.99, "resistivity_times_mean_free_path_along_worst_axis_1e-16_ohm_m2": 7.29}, "ground_state": {"method": "r²SCAN", "program": "dft", "energy_above_hull_meV_per_atom": 31, "magnetic_order": "none"}, "notes_on_the_results": {"notes": ["The plasma frequency is 5.35 eV in the ab plane and 5.43 along c, with a root mean square of 5.38. On their own k-mesh, these sums have 1.27 states per eV and atom at the Fermi level.", "The resistivity times λ is 7.29 × 10⁻¹⁶ Ω m² in the ab plane and 6.99 along c, with a harmonic mean of 7.19."]}, "run_times": {"this_property": ["r²SCAN single point with band energies, 5 runs (16 atoms, 150 k-points): from 8 s (bands at 36 k-points) to 31 s (bands at 320 k-points) on 16 vCPUs (AMD EPYC), summing to 78 s.", "BoltzTraP2, band interpolation and Boltzmann transport, 3 runs (16 atoms, 14 bands): from 4 s (36 irreducible k-points) to 5 s (196 irreducible k-points) on 4 vCPUs (AMD EPYC), summing to 13 s.", "Together these used 22 vCPU-minutes."]}}